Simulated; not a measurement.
{"formula": "NaBaCrF6", "space_group": "P312", "property": "effective masses", "method": {"name": "r²SCAN+U without spin–orbit coupling or phonons, as the bare bands' conductivity masses, averaged over each edge's carriers at 300 K", "program": "The DFT code and BoltzTraP2 26.3.1"}, "notes": ["A carrier's mass is the harmonic mean over directions.", "The distance to the next band is the least at one k-point, among the states within 0.1 eV of the edge.", "A density-of-states mass is that of one band with both spins which would hold as many carriers.", "The moments are held in their order, which a real crystal may have lost at 300 K. Another order, even of nearly the same energy, can halve or double a heavy mass.", "These masses can depend strongly on the U, and with the same U two codes differed by a quarter in one of our tests. Real carriers in such a crystal may hop as small polarons, which are left out.", "Coordinates of k are in the reciprocal axes of the conventional cell.", "The remaining notes are on the crystal's structure and ground state.", "In our tests on five chlorides and bromides, the gap in r²SCAN with a U was up to 1.5 eV too narrow. We have tested no fluoride, whose gap may be several eV too narrow.", "r²SCAN+U can choose the wrong magnetic order, or give one to a crystal that really has none."], "caution": "Some of these results are doubtful; see the notes after them.", "structure": {"cell": {"a": 5.566, "c": 5.411}, "sites": [["Na", "1a", 0, 0, 0], ["Ba", "1d", "1/3", "2/3", 0.5], ["Cr", "1e", "2/3", "1/3", 0], ["F", "6l", 0.3785, 0.0568, 0.7968]], "relaxed_in": "r²SCAN+U (U = 1 eV on Cr)", "starting_structure": "a calculated one from the Alexandria database"}, "values": {"electron_mass_mₑ": 12, "electron_masses_by_direction_mₑ": {"in the ab plane": 13, "along c": 11}, "electron_density_of_states_mass_mₑ": 9.6, "effective_density_of_conduction_states_at_300_K_per_cm3": 7.4e+20, "conduction_bottom_at": "near k = (0.34, 0.31, 0.12)", "distance_to_the_next_conduction_band_of_its_spin_eV": 0.01, "distance_to_the_conduction_bottom_of_the_other_spin_eV": 0.89, "hole_mass_mₑ": 40, "hole_masses_by_direction_mₑ": {"in the ab plane": 44, "along c": 33}, "hole_density_of_states_mass_mₑ": 23, "effective_density_of_valence_states_at_300_K_per_cm3": 2.7e+21, "valence_top_at": "L", "distance_to_the_next_valence_band_of_its_spin_eV": 0.0, "distance_to_the_valence_top_of_the_other_spin_eV": 2.31}, "ground_state": {"method": "r²SCAN+U", "program": "dft", "energy_above_hull_meV_per_atom": 29, "magnetic_order": "ferromagnetic", "kind_of_order_is_decided_in_this_method": false}, "notes_on_the_results": {"notes": ["The remaining notes are on the crystal's structure and ground state.", "The crystal lies 29 meV per atom above another structure of this formula, one from the Materials Project in space group Pna2_1.", "The magnetic order is undecided, since the lowest states are too close to rank with confidence.", "The gap depends on the order: in r²SCAN+U and on the same k-points, another state, with opposed spins and no net moment, has a gap that is 0.07 eV wider."], "on_the_method": {"known_error": "We have no test on magnets or on bands as narrow as its electrons' and holes', whose masses depend strongly on the functional and the U, and whose real carriers often hop as small polarons."}}, "run_times": {"this_property": ["r²SCAN+U single point with band energies, 4 runs (9 atoms, 392 k-points, spin-polarised): from 13 s (bands at 65 k-points) to 31 s (bands at 320 k-points) on 16 vCPUs (AMD EPYC), summing to 80 s.", "r²SCAN+U single point with band energies (9 atoms, 392 k-points, bands at 1 k-point, spin-polarised): 61 s on 4 vCPUs (Intel Xeon).", "BoltzTraP2, band interpolation and Boltzmann transport (9 atoms, 5 bands, 120 irreducible k-points): 5 s on 4 vCPUs (Intel Xeon).", "Together these used 26 vCPU-minutes."]}}